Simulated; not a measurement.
{"step": "IrH(PF3)3* → Ir(PF3)3* + H*", "face": "Ir(111)", "about": "Part of a network of reactions for the thermal atomic layer deposition of Ir on itself. The slab was cut from the crystal at rev-vdW-DF2's lattice (a = 3.859 Å), and is 11.1 Å thick, with its lowest 67% of atoms held. In rev-vdW-DF2's tests of this slab with Cl, CO and an adatom, a finer k-mesh than the energies' moved an energy of adsorption by up to 0.02 eV (1.0%), a wider cell (where the site was the same) by 0.05 eV (2.3%), and more held layers by 0.06 eV (2.9%), where the percentages are of those energies' mean size.", "method": "Plane-wave PAW DFT in our DFT code. rev-vdW-DF2 made the structures and vibrations, from starts that learned potentials proposed, and r²SCAN+rVV10, optB88-vdW and RPBE are single points on those structures. optB88-vdW is close kin to rev-vdW-DF2, so their agreement shows little, and RPBE has no dispersion, so it binds large fragments too weakly. A star marks what is adsorbed. Each fragment is alone in its cell on a clean face, where a film that grows is crowded and rough. Energies are electronic, with no zero-point energy unless they say so. The slab is Ir150, with its lowest 100 atoms held, in a cell of 1.61 nm² by 30 Å, with a dipole correction. Its k-mesh is 2×2 shifted for structures and 3×3 shifted for energies, which are extrapolated from a Gaussian smearing of 0.2 eV. Each energy had a search for lower electronic states. rev-vdW-DF2's also tested for a magnet, and the other methods have spin only where it found one. Wavenumbers are with the slab held still, so by the reduced mass the stretch of a bond to one of its atoms is too low, by up to about half where that atom is much the lighter. Reactants and products are each at their lowest found, and apart, from runs that aren't among those timed here. Atoms count as bonded within 1.22 times the sum of their covalent radii plus 0.1 Å, and hollows of different stacking aren't told apart.", "search": "The learned potential PET-MAD began 18 scans and 40 guesses with the bonds half made, and refined the lowest, which it also tried at 24 other places. Another learned potential climbed from 32 copies of the lowest tops. DFT tried 2 of the lowest paths, and a lower one may exist. Moves between sites and conformers are taken to be faster than the step. One calculator jumped between all these structures, which is the likely cause of any warning on its trajectory's energy.", "known_errors": ["Against 15 barriers of small molecules on Ru, Rh, Ir and NiAl, derived from measurements (three are those of functionals that match molecular beams, one of them RPBE), the mean absolute error was 0.41 eV (46% of the mean size) in rev-vdW-DF2, 0.50 (55%) in r²SCAN+rVV10, 0.35 (39%) in optB88-vdW and 0.16 (18%) in RPBE. On average rev-vdW-DF2 put the 7 from the gas 0.56 eV (77%) too low, the 5 splittings on the surface 0.29 eV (31%) too low and the 3 recombinations 0.28 eV (22%) too high. In rev-vdW-DF2, 29 differences between them of over 0.2 eV (0.87 on average) were 58% off, and 86% had the right sign. So rev-vdW-DF2 missed our pass mark (0.2 eV and 25%, with differences under 50% off and 85% right in sign). RPBE met it. Trends between faces are barely tested. No measured case had a halogen, a precursor or a large ligand, or was on Mo or a silicide.", "In all 26 whole reactions that were checked against tabulated enthalpies (of metal halides, carbonyls and RuO₄), all four methods put the way from the gaseous precursor to the film too far uphill, by a mean 1.6 to 1.9 eV a molecule (47% to 57% of the mean size). Their spread doesn't show this error, and how it's shared among the steps is unknown.", "A random 162 steps were searched again on PET-MAD alone, about three times as hard and from another seed. In rev-vdW-DF2 its top was over 0.1 eV lower (about 14% of a typical barrier) in 24, and that much higher in 11. Only 10 of the lower ones were converged saddles that lead to the products, and those were at most 0.5 eV lower.", "As a test of the program alone, VASP made r²SCAN+rVV10 single points on the same structures for 1099 steps of smaller fragments without spin. Its barriers differed from our DFT code's by a mean 0.004 eV (0.6% of their mean size), and by at most 0.03."], "outcome": "The top is a saddle that was converged on DFT's forces, with a negative curvature along its mode. DFT relaxations from its two sides gave the structures before and after it. Those could stop at 0.05 eV/Å, so either may be a shelf and no true minimum.", "top_above_the_reactants_eV": {"rev-vdW-DF2": 0.03, "r²SCAN+rVV10": 0.04, "optB88-vdW": 0.04, "RPBE": -0.09, "range": "0.13 eV, of values near zero (0.01 eV without RPBE)"}, "reaction_energy_eV": {"rev-vdW-DF2": -0.27, "r²SCAN+rVV10": -0.26, "optB88-vdW": -0.28, "RPBE": -0.4, "range": "0.14 eV, 46% of their mean size (0.02 eV without RPBE)", "signs": "agree"}, "rates": {"about": "By transition-state theory, at kT/h over the highest in free energy of the top and the two sides, with no tunnelling, diffusion or count of equivalent paths. Where two fragments meet, a constant is per site, and is to be multiplied by both coverages. The adsorbate's atoms vibrate harmonically on a rigid slab, with imaginary modes and those under 50 cm⁻¹ raised to that, which understates the entropy of what is loosely bound.", "°C": [200, 300, 400], "forward": {"rev-vdW-DF2_zero_point_change_to_the_top_eV": -0.01, "rev-vdW-DF2_prefactor_over_the_top_at_300_°C_per_s": "1.0e+13", "log10_rate_constant_per_s": {"rev-vdW-DF2": [12.7, 12.8, 12.9], "r²SCAN+rVV10": [12.6, 12.7, 12.8], "optB88-vdW": [12.6, 12.7, 12.8], "RPBE": [13.0, 13.1, 13.1], "range": [0.4, 0.4, 0.3], "range_without_RPBE": [0.1, 0.1, 0.1]}}, "backward": {"rev-vdW-DF2_zero_point_change_to_the_top_eV": -0.02, "rev-vdW-DF2_prefactor_over_the_top_at_300_°C_per_s": "4.4e+12", "log10_rate_constant_per_s": {"rev-vdW-DF2": [9.7, 10.2, 10.6], "r²SCAN+rVV10": [9.7, 10.2, 10.6], "optB88-vdW": [9.5, 10.0, 10.4], "RPBE": [8.6, 9.4, 9.9], "range": [1.1, 0.8, 0.7], "range_without_RPBE": [0.2, 0.2, 0.2]}}}, "in_rev-vdW-DF2": {"apart": {"IrH(PF3)3*": "Ir to 3 Ir; P to 1 Ir; H to 1 Ir", "Ir(PF3)3*": "Ir to 3 Ir", "H*": "H to 1 Ir"}, "along_the_path": {"before": {"eV_against_the_top_on_the_structures_mesh": -0.01, "parting_Ir1–H14_Å": 1.93, "bonded": "Ir to 3 Ir; H to 1 Ir"}, "top": {"eV_against_the_top_on_the_structures_mesh": 0.0, "parting_Ir1–H14_Å": 2.18, "bonded": "Ir to 3 Ir; H to 1 Ir"}, "after": {"eV_against_the_top_on_the_structures_mesh": -0.12, "parting_Ir1–H14_Å": 3.49, "bonded": "Ir to 3 Ir; H to 3 Ir"}}, "at_the_top": {"bonds_to_the_slab_Å": {"Ir1–Ir(s)": [2.69, 2.69, 2.79], "H14–Ir(s)": [1.62]}, "own_bonds_Å": {"Ir1–P3": 2.21, "F2–P3": 1.58, "P3–F4": 1.56, "P3–F5": 1.56, "Ir1–P7": 2.24, "F6–P7": 1.57, "P7–F8": 1.57, "P7–F9": 1.57, "Ir1–P11": 2.24, "F10–P11": 1.57, "P11–F12": 1.57, "P11–F13": 1.57}, "bader_charge_e": 0.18, "bader_charges_e": {"Ir1": -0.11, "F2": -0.79, "P3": 2.52, "F4": -0.8, "F5": -0.8, "F6": -0.79, "P7": 2.5, "F8": -0.8, "F9": -0.8, "F10": -0.79, "P11": 2.5, "F12": -0.8, "F13": -0.8}, "work_function_eV": {"clean": 5.75, "with_it": 5.35}, "d_band_centre_of_the_bonded_atoms_when_clean_eV": -2.13, "largest_move_of_a_slab_atom_Å": 0.13, "wavenumbers_cm-1": "144i 18 32 33 37 39 49 65 67 79 82 87 147 185 191 195 205 214 223 238 253 267 330 338 354 356 368 380 425 480 486 509 806 808 830 834 851 857 860 872 876 1985", "structure_Å": "Ir1 0.00 0.00 2.27; F2 1.61 0.94 4.85; P3 1.68 1.01 3.27; F4 1.88 2.56 3.16; F5 3.16 0.52 3.13; F6 -1.51 0.87 5.04; P7 -1.51 1.12 3.49; F8 -1.45 2.69 3.52; F9 -3.04 0.92 3.23; F10 0.05 -1.75 5.04; P11 0.27 -1.86 3.48; F12 -0.64 -3.12 3.22; F13 1.67 -2.56 3.51; H14 -1.81 -1.08 1.72; Ir(s) 1.22 -0.91 0.06; Ir(s) -0.17 1.51 0.05; Ir(s) -1.55 -0.90 0.13"}}, "notes": ["Whatever has over nine atoms other than H is in a wider cell than the rest. Each energy is taken against its own cell's clean slab.", "In RPBE the top lies below the reactants or the products, so the barrier is only the rise to the higher of those."], "run_times": ["a search for a fragment's poses with the learned potential PET-MAD (164 atoms): 2,055 s on 16 vCPUs (AMD EPYC).", "a search for a step's saddles with the learned potential PET-MAD (164 atoms): 727 s on 16 vCPUs (AMD EPYC).", "rev-vdW-DF2 search for a saddle and its ends in our DFT code, with the learned potential PET-MAD choosing the steps (164 atoms): 3,978 s on 16 vCPUs (AMD EPYC).", "rev-vdW-DF2 relaxation of a slab in our DFT code (150 atoms): 177 s on 16 vCPUs (AMD EPYC).", "a run of our DFT code that needed more memory, 2 runs (150 to 164 atoms): 260 to 403 s each on 16 vCPUs (AMD EPYC).", "rev-vdW-DF2 single point on a slab in our DFT code, with a search for lower electronic states, 2 runs (150 to 164 atoms): 671 to 962 s each on 32 vCPUs (AMD EPYC).", "r²SCAN+rVV10 single point on a slab in our DFT code, with a search for lower electronic states, 2 runs (150 to 164 atoms): 475 to 836 s each on 16 vCPUs (AMD EPYC).", "optB88-vdW single point on a slab in our DFT code, with a search for lower electronic states, 2 runs (150 to 164 atoms): 189 to 245 s each on 16 vCPUs (AMD EPYC).", "RPBE single point on a slab in our DFT code, with a search for lower electronic states, 2 runs (150 to 164 atoms): 123 to 257 s each on 16 vCPUs (AMD EPYC).", "rev-vdW-DF2 single point on a slab in our DFT code, with a search for lower electronic states (150 atoms): 111 s on 16 vCPUs (AMD EPYC).", "searches for saddles and their ends with a learned potential, and not DFT (164 atoms): 13 s on one shared H100.", "rev-vdW-DF2 force constants of an adsorbate by finite differences in our DFT code, 3 runs (164 atoms): 1,056 to 1,751 s each on 16 vCPUs (AMD EPYC)."]}